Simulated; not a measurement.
{"material": "BaTiO₃/LaGaO₃ on SrTiO₃(001)", "family": "junctions of perovskite oxides", "design": {"substrate": "SrTiO3", "face": "001", "first": "BaTiO3", "second": "LaGaO3"}, "junction": "BaTiO₃/LaGaO₃ on SrTiO₃(001)", "structure": "perovskite", "substrate": "SrTiO₃", "face": "(001)", "method": {"program": "dft", "version": "0.2.0 for most permittivities and relaxations of superlattices", "settings": "PAW at 520 eV. Each layer is relaxed in r²SCAN as a strained bulk crystal. Its band edges are those of a dielectric-dependent hybrid, which is PBE0 with its share of exact exchange set once to the inverse of the layer's electronic permittivity in r²SCAN. r²SCAN adds the shifts from a finer k-mesh and from spin–orbit coupling. The potentials at the atoms of an r²SCAN superlattice line up the two layers, whose middles are held while the interfaces relax, and the barriers are the mean of its two interfaces'."}, "check_against_measurements": {"summary": "The barrier for holes was compared with five measured junctions (Schafranek et al., 2011; Treske et al., 2015; Baniecki et al., 2017; Kim et al., 2019; Hoffmann et al., 2026), which are too few for a verdict. Two of the five are photoemission values that their authors think 0.3 and 0.4 eV too small, and two more junctions were left out since laboratories disagree. Its mean error was 0.58 eV in a value, more than the measured values' mean size of 0.34 eV, and 0.43 eV in a change between two junctions, which beats predicting no change (0.73 eV) only through one of the five. Two barriers calculated as 1.1 eV were measured as 0.16 and 0.30 eV, and one calculated as −0.54 eV as 0.15 eV. HSE06, which hadn't been chosen beforehand, did better on the same five, with 0.37 eV in a value and 0.16 eV in a change. The barrier for electrons did worse than predicting no change, with a mean error of 1.2 eV on six junctions, whose values were derived from valence offsets and gaps, or from tunnelling fits that their authors call underestimates (Kim et al., 2017 and 2019; Cho et al., 2021). Alloys and the gaps are unchecked.", "properties": {"barrier for holes": {"bar": "missed, with too few cases, an error in a change of 0.43 eV, against a bar of 0.35 and 0.73 for predicting no change, and an error in a value of 0.58 eV, against a bar of 0.17", "least_change_taken_as_resolved": "0.75 eV"}}, "failed": {"barrier for electrons": "an error in a change of 0.83 eV, against a bar of 0.13 and 0.27 for predicting no change"}}, "warnings": "An alloy is one small ordered cell, the interfaces are undoped, and the atoms don't vibrate. Whether a layer could be grown, or would relax its strain, separate or take another structure, is untested. Each bulk layer keeps a centre of inversion, so a ferroelectric is calculated unpolarised. The superlattice's free planes can polarise. In five junctions with a titanate, barring their moves in the plane changed the r²SCAN line-up by up to 0.05 eV. Relaxed in the DFT code's r²SCAN, eleven alloys' lattice constants lay from 0.1% below to 0.8% above the interpolated ones, so an alloy's strains can be out by that much. Two B cations in equal amounts are in rock-salt order, whose gap may be far from a random alloy's. The layers share an AO plane at one interface and a BO₂ plane at the other, and the barriers are the mean of the two. Those planes leave no charge even where the cations' valences differ, so any electron gas is left out.", "definitions": "The barrier for electrons is the second layer's conduction edge less the first's, and that for holes is the first's valence edge less the second's. Of the four methods, the last is the result, and the only one that the check against measurements speaks of. The substrate only sets the lattice in the plane. Strain is positive under tension, against a lattice that in an alloy is interpolated linearly between calculated ones.", "barriers_from_the_first_layer_into_the_second_eV": {"r²SCAN": {"electrons": 2.187, "holes": 0.015}, "HSE06": {"electrons": 2.118, "holes": 0.048}, "dielectric-dependent hybrid": {"electrons": 2.235, "holes": 0.327}, "that hybrid with spin–orbit coupling": {"electrons": 2.249, "holes": 0.325}}, "calculated_alignment": "straddling (type I)", "layers": [{"material": "BaTiO₃", "is_an_ordered_model_of_an_alloy": false, "strains_along_the_cell_vectors_in_the_plane_percent": [-2.21, -2.21], "principal_strains_in_the_plane_percent": [-2.21, -2.21], "strain_along_the_growth_percent": 1.7, "mean_bonds_A": {"Ti–O": 1.979}, "mean_B_O_B_angles_degrees": {"in the plane": 180.0, "across the plane": 180.0}, "electronic_permittivity_r2scan": 6.0, "share_of_exact_exchange": 0.167, "orbitals_of_the_edges_r2scan": {"valence": {"O 2p": 1.0}, "conduction": {"Ti 3d": 1.0}}, "gap_eV": {"r²SCAN": 2.156, "HSE06": 3.223, "dielectric-dependent hybrid": 3.214, "that hybrid with spin–orbit coupling": 3.203}, "structure_before_relaxing_A": {"symbols": ["O", "O", "O", "O", "O", "O", "O", "O", "O", "O", "O", "O", "Ti", "Ti", "Ti", "Ti", "Ba", "Ba", "Ba", "Ba"], "cell": [[5.524, 0.0, 0.0], [0.0, 5.524, 0.0], [0.0, 0.0, 8.095968]], "positions": [[1.2429, 1.5191, -0.202422], [4.0049, 1.2429, 0.202422], [1.5191, 4.2811, -0.202422], [4.2811, 4.0049, 0.202422], [0.276169, 0.0, 2.023992], [2.485831, 2.762, 2.023992], [1.2429, 1.5191, 4.250406], [4.0049, 1.2429, 3.845562], [1.5191, 4.2811, 4.250406], [4.2811, 4.0049, 3.845562], [-0.276169, 0.0, 6.071976], [3.038169, 2.762, 6.071976], [0.0, 0.0, 0.0], [2.762, 2.762, 0.0], [0.0, 0.0, 4.047984], [2.762, 2.762, 4.047984], [2.762, 0.0, 2.023992], [0.0, 2.762, 2.023992], [2.762, 0.0, 6.071976], [0.0, 2.762, 6.071976]]}, "structure_after_relaxing_A": {"symbols": ["O", "O", "O", "O", "O", "O", "O", "O", "O", "O", "O", "O", "Ti", "Ti", "Ti", "Ti", "Ba", "Ba", "Ba", "Ba"], "cell": [[5.524, 0.0, 0.0], [0.0, 5.524, 0.0], [0.0, 0.0, 8.123792]], "positions": [[1.380992, 1.381013, 8.123798], [4.142992, 1.380987, -5e-06], [1.381008, 4.143013, 8.123798], [4.143008, 4.142987, -5e-06], [5e-06, 1.4e-05, 2.030948], [2.761995, 2.762014, 2.030948], [1.380992, 1.381013, 4.061891], [4.142992, 1.380987, 4.061901], [1.381008, 4.143013, 4.061891], [4.143008, 4.142987, 4.061901], [5.523995, -1.4e-05, 6.092844], [2.762005, 2.761986, 6.092844], [0.0, 0.0, 0.0], [2.762, 2.762, 0.0], [0.0, 0.0, 4.061896], [2.762, 2.762, 4.061896], [2.76201, 2.3e-05, 2.030948], [-1e-05, 2.762023, 2.030948], [2.76199, -2.3e-05, 6.092844], [1e-05, 2.761977, 6.092844]]}}, {"material": "LaGaO₃", "is_an_ordered_model_of_an_alloy": false, "strains_along_the_cell_vectors_in_the_plane_percent": [0.27, 0.27], "principal_strains_in_the_plane_percent": [0.27, 0.27], "strain_along_the_growth_percent": -0.28, "mean_bonds_A": {"Ga–O": 1.982}, "mean_B_O_B_angles_degrees": {"in the plane": 160.0, "across the plane": 157.4}, "electronic_permittivity_r2scan": 4.63, "share_of_exact_exchange": 0.216, "orbitals_of_the_edges_r2scan": {"valence": {"O 2p": 0.932, "La 5p": 0.015, "La 5d": 0.04, "La 4f": 0.008}, "conduction": {"O 2s": 0.251, "O 2p": 0.09, "Ga 4s": 0.512, "La 5s": 0.013, "La 6s": 0.073, "La 5d": 0.052, "La 4f": 0.009}}, "gap_eV": {"r²SCAN": 4.358, "HSE06": 5.389, "dielectric-dependent hybrid": 5.776, "that hybrid with spin–orbit coupling": 5.777}, "structure_before_relaxing_A": {"symbols": ["O", "O", "O", "O", "O", "O", "O", "O", "O", "O", "O", "O", "Ga", "Ga", "Ga", "Ga", "La", "La", "La", "La"], "cell": [[5.524, 0.0, 0.0], [0.0, 5.524, 0.0], [0.0, 0.0, 7.777301]], "positions": [[1.2429, 1.5191, -0.194455], [4.0049, 1.2429, 0.194455], [1.5191, 4.2811, -0.194455], [4.2811, 4.0049, 0.194455], [0.276168, 0.0, 1.944325], [2.485832, 2.762, 1.944325], [1.2429, 1.5191, 4.083106], [4.0049, 1.2429, 3.694196], [1.5191, 4.2811, 4.083106], [4.2811, 4.0049, 3.694196], [-0.276168, 0.0, 5.832976], [3.038168, 2.762, 5.832976], [0.0, 0.0, 0.0], [2.762, 2.762, 0.0], [0.0, 0.0, 3.888651], [2.762, 2.762, 3.888651], [2.762, 0.0, 1.944325], [0.0, 2.762, 1.944325], [2.762, 0.0, 5.832976], [0.0, 2.762, 5.832976]]}, "structure_after_relaxing_A": {"symbols": ["O", "O", "O", "O", "O", "O", "O", "O", "O", "O", "O", "O", "Ga", "Ga", "Ga", "Ga", "La", "La", "La", "La"], "cell": [[5.524, 0.0, 0.0], [0.0, 5.524, 0.0], [0.0, 0.0, 7.768151]], "positions": [[1.249102, 1.516124, 7.479342], [4.011102, 1.245876, 0.288809], [1.512898, 4.278124, 7.479342], [4.274898, 4.007876, 0.288809], [0.384251, 0.051706, 1.942038], [2.377749, 2.813706, 1.942038], [1.249102, 1.516124, 4.172884], [4.011102, 1.245876, 3.595267], [1.512898, 4.278124, 4.172884], [4.274898, 4.007876, 3.595267], [5.139749, -0.051706, 5.826113], [3.146251, 2.710294, 5.826113], [0.0, -0.0, 0.0], [2.762, 2.762, 0.0], [0.0, -0.0, 3.884075], [2.762, 2.762, 3.884075], [2.792411, -0.119571, 1.942038], [-0.030411, 2.642429, 1.942038], [2.731589, 0.119571, 5.826113], [0.030411, 2.881571, 5.826113]]}}], "superlattice": {"thicknesses_A": {"BaTiO₃": 22.3, "LaGaO₃": 25.2}, "atoms_held": [1, 3, 6, 8, 11, 14, 17, 20, 23, 26, 29, 31, 34, 36, 39, 42, 45, 48, 51, 53, 56, 59, 63, 66, 70, 73, 76, 79, 82, 85, 89, 92, 95, 98, 102, 105, 108, 111, 115, 118], "structure_before_relaxing_A": {"symbols": ["O", "O", "O", "O", "O", "O", "O", "O", "O", "O", "O", "O", "O", "O", "O", "O", "O", "O", "O", "O", "O", "O", "O", "O", "O", "O", "O", "O", "O", "O", "O", "O", "O", "Ti", "Ti", "Ti", "Ti", "Ti", "Ti", "Ti", "Ti", "Ti", "Ti", "Ti", "Ba", "Ba", "Ba", "Ba", "Ba", "Ba", "Ba", "Ba", "Ba", "Ba", "Ba", "O", "O", "O", "O", "O", "O", "O", "O", "O", "O", "O", "O", "O", "O", "O", "O", "O", "O", "O", "O", "O", "O", "O", "O", "O", "O", "O", "O", "O", "O", "O", "O", "O", "O", "O", "O", "O", "O", "O", "Ga", "Ga", "Ga", "Ga", "Ga", "Ga", "Ga", "Ga", "Ga", "Ga", "Ga", "Ga", "Ga", "La", "La", "La", "La", "La", "La", "La", "La", "La", "La", "La", "La", "La"], "cell": [[5.524, 0.0, 0.0], [0.0, 5.524, 0.0], [0.0, 0.0, 47.586919]], "positions": [[1.380992, 1.381013, 6e-06], [1.380992, 1.381013, 8.123798], [1.380992, 1.381013, 16.24759], [4.142992, 1.380987, 8.123787], [4.142992, 1.380987, 16.247579], [1.381008, 4.143013, 6e-06], [1.381008, 4.143013, 8.123798], [1.381008, 4.143013, 16.24759], [4.143008, 4.142987, 8.123787], [4.143008, 4.142987, 16.247579], [5e-06, 1.4e-05, 2.030948], [5e-06, 1.4e-05, 10.15474], [5e-06, 1.4e-05, 18.278532], [2.761995, 2.762014, 2.030948], [2.761995, 2.762014, 10.15474], [2.761995, 2.762014, 18.278532], [1.380992, 1.381013, 4.061891], [1.380992, 1.381013, 12.185683], [1.380992, 1.381013, 20.309475], [4.142992, 1.380987, 4.061901], [4.142992, 1.380987, 12.185693], [4.142992, 1.380987, 20.309485], [1.381008, 4.143013, 4.061891], [1.381008, 4.143013, 12.185683], [1.381008, 4.143013, 20.309475], [4.143008, 4.142987, 4.061901], [4.143008, 4.142987, 12.185693], [4.143008, 4.142987, 20.309485], [5.523995, 5.523986, 6.092844], [5.523995, 5.523986, 14.216636], [2.762005, 2.761986, 6.092844], [2.762005, 2.761986, 14.216636], [2.762005, 2.761986, 22.340428], [0.0, 0.0, -0.0], [0.0, 0.0, 8.123792], [0.0, 0.0, 16.247584], [2.762, 2.762, 8.123792], [2.762, 2.762, 16.247584], [0.0, 0.0, 4.061896], [0.0, 0.0, 12.185688], [0.0, 0.0, 20.30948], [2.762, 2.762, 4.061896], [2.762, 2.762, 12.185688], [2.762, 2.762, 20.30948], [2.76201, 2.3e-05, 2.030948], [2.76201, 2.3e-05, 10.15474], [2.76201, 2.3e-05, 18.278532], [5.52399, 2.762023, 2.030948], [5.52399, 2.762023, 10.15474], [5.52399, 2.762023, 18.278532], [2.76199, 5.523977, 6.092844], [2.76199, 5.523977, 14.216636], [1e-05, 2.761977, 6.092844], [1e-05, 2.761977, 14.216636], [1e-05, 2.761977, 22.340428], [1.249102, 1.516124, 23.993657], [1.249102, 1.516124, 31.761808], [1.249102, 1.516124, 39.529959], [4.011102, 1.245876, 24.571275], [4.011102, 1.245876, 32.339426], [4.011102, 1.245876, 40.107577], [4.011102, 1.245876, 0.288809], [1.512898, 4.278124, 23.993657], [1.512898, 4.278124, 31.761808], [1.512898, 4.278124, 39.529959], [4.274898, 4.007876, 24.571275], [4.274898, 4.007876, 32.339426], [4.274898, 4.007876, 40.107577], [4.274898, 4.007876, 0.288809], [0.384251, 0.051706, 26.224504], [0.384251, 0.051706, 33.992655], [0.384251, 0.051706, 41.760806], [2.377749, 2.813706, 26.224504], [2.377749, 2.813706, 33.992655], [2.377749, 2.813706, 41.760806], [1.249102, 1.516124, 28.45535], [1.249102, 1.516124, 36.223501], [1.249102, 1.516124, 43.991652], [4.011102, 1.245876, 27.877733], [4.011102, 1.245876, 35.645884], [4.011102, 1.245876, 43.414035], [1.512898, 4.278124, 28.45535], [1.512898, 4.278124, 36.223501], [1.512898, 4.278124, 43.991652], [4.274898, 4.007876, 27.877733], [4.274898, 4.007876, 35.645884], [4.274898, 4.007876, 43.414035], [5.139749, 5.472294, 22.340428], [5.139749, 5.472294, 30.108579], [5.139749, 5.472294, 37.87673], [5.139749, 5.472294, 45.644881], [3.146251, 2.710294, 30.108579], [3.146251, 2.710294, 37.87673], [3.146251, 2.710294, 45.644881], [0.0, -0.0, 24.282466], [0.0, -0.0, 32.050617], [0.0, -0.0, 39.818768], [2.762, 2.762, 24.282466], [2.762, 2.762, 32.050617], [2.762, 2.762, 39.818768], [2.762, 2.762, 0.0], [0.0, -0.0, 28.166541], [0.0, -0.0, 35.934692], [0.0, -0.0, 43.702843], [2.762, 2.762, 28.166541], [2.762, 2.762, 35.934692], [2.762, 2.762, 43.702843], [2.792411, 5.404429, 26.224504], [2.792411, 5.404429, 33.992655], [2.792411, 5.404429, 41.760806], [5.493589, 2.642429, 26.224504], [5.493589, 2.642429, 33.992655], [5.493589, 2.642429, 41.760806], [2.731589, 0.119571, 22.340428], [2.731589, 0.119571, 30.108579], [2.731589, 0.119571, 37.87673], [2.731589, 0.119571, 45.644881], [0.030411, 2.881571, 30.108579], [0.030411, 2.881571, 37.87673], [0.030411, 2.881571, 45.644881]]}, "structure_after_relaxing_A": {"symbols": ["O", "O", "O", "O", "O", "O", "O", "O", "O", "O", "O", "O", "O", "O", "O", "O", "O", "O", "O", "O", "O", "O", "O", "O", "O", "O", "O", "O", "O", "O", "O", "O", "O", "Ti", "Ti", "Ti", "Ti", "Ti", "Ti", "Ti", "Ti", "Ti", "Ti", "Ti", "Ba", "Ba", "Ba", "Ba", "Ba", "Ba", "Ba", "Ba", "Ba", "Ba", "Ba", "O", "O", "O", "O", "O", "O", "O", "O", "O", "O", "O", "O", "O", "O", "O", "O", "O", "O", "O", "O", "O", "O", "O", "O", "O", "O", "O", "O", "O", "O", "O", "O", "O", "O", "O", "O", "O", "O", "O", "Ga", "Ga", "Ga", "Ga", "Ga", "Ga", "Ga", "Ga", "Ga", "Ga", "Ga", "Ga", "Ga", "La", "La", "La", "La", "La", "La", "La", "La", "La", "La", "La", "La", "La"], "cell": [[5.524, 0.0, 0.0], [0.0, 5.524, 0.0], [0.0, 0.0, 47.586919]], "positions": [[1.396922, 1.369927, -0.204388], [1.380992, 1.381013, 8.123798], [1.377239, 1.377208, 16.243135], [4.142992, 1.380987, 8.123787], [4.144254, 1.377696, 16.260678], [1.363838, 4.146931, -0.211465], [1.381008, 4.143013, 8.123798], [1.377753, 4.140725, 16.242075], [4.143008, 4.142987, 8.123787], [4.144808, 4.139331, 16.260277], [0.056478, 0.009116, 1.994969], [5e-06, 1.4e-05, 10.15474], [0.027032, -0.008528, 18.288923], [2.710769, 2.772745, 2.08134], [2.761995, 2.762014, 10.15474], [2.727217, 2.755864, 18.268328], [1.37261, 1.385624, 4.075194], [1.380992, 1.381013, 12.185683], [1.415871, 1.327687, 20.417962], [4.144855, 1.383622, 4.041774], [4.142992, 1.380987, 12.185693], [4.134486, 1.361079, 20.267274], [1.375879, 4.157413, 4.075713], [1.381008, 4.143013, 12.185683], [1.411228, 4.163877, 20.41974], [4.146346, 4.154967, 4.042261], [4.143008, 4.142987, 12.185693], [4.12579, 4.14518, 20.275997], [5.517227, 5.528819, 6.079137], [5.523995, 5.523986, 14.216636], [2.765854, 2.766094, 6.117934], [2.762005, 2.761986, 14.216636], [2.889037, 2.729778, 22.250882], [-0.045459, 0.022931, 0.046235], [0.0, 0.0, 8.123792], [0.00267, -0.003745, 16.24208], [2.762, 2.762, 8.123792], [2.758131, 2.758503, 16.258483], [0.005797, 0.010356, 4.105238], [0.0, 0.0, 12.185688], [-0.015573, -0.003383, 20.320825], [2.755569, 2.772514, 4.013358], [2.762, 2.762, 12.185688], [2.785187, 2.759645, 20.3402], [2.761199, 0.014789, 2.026537], [2.76201, 2.3e-05, 10.15474], [2.760261, -0.005541, 18.273759], [5.517602, 2.778448, 2.028667], [5.52399, 2.762023, 10.15474], [5.523511, 2.756108, 18.277217], [2.7627, 5.528527, 6.095245], [2.76199, 5.523977, 14.216636], [-0.00225, 2.766769, 6.095474], [1e-05, 2.761977, 14.216636], [0.023746, 2.75242, 22.358252], [1.464872, 1.312729, 24.112443], [1.249102, 1.516124, 31.761808], [1.247352, 1.514786, 39.533682], [4.136956, 1.32593, 24.490286], [4.011102, 1.245876, 32.339426], [4.007948, 1.236232, 40.105971], [4.185104, 1.4142, 0.038182], [1.507679, 4.216352, 24.080879], [1.512898, 4.278124, 31.761808], [1.515905, 4.275817, 39.531586], [4.190597, 4.10421, 24.501717], [4.274898, 4.007876, 32.339426], [4.279304, 3.997686, 40.105273], [4.126773, 4.189277, 0.032245], [0.346126, 0.024836, 26.236729], [0.384251, 0.051706, 33.992655], [0.370084, 0.043836, 41.753755], [2.416729, 2.802075, 26.234544], [2.377749, 2.813706, 33.992655], [2.3962, 2.810472, 41.759434], [1.221227, 1.550588, 28.430218], [1.249102, 1.516124, 36.223501], [1.191385, 1.559273, 43.951292], [3.990904, 1.226003, 27.879058], [4.011102, 1.245876, 35.645884], [3.962366, 1.181359, 43.456678], [1.544427, 4.309184, 28.440662], [1.512898, 4.278124, 36.223501], [1.567387, 4.324417, 43.958517], [4.313162, 3.974939, 27.888225], [4.274898, 4.007876, 35.645884], [4.32901, 3.948619, 43.462774], [5.302386, 5.51305, 22.2667], [5.144775, 5.47417, 30.107236], [5.139749, 5.472294, 37.87673], [5.250875, 5.500722, 45.633958], [3.142159, 2.707417, 30.108345], [3.146251, 2.710294, 37.87673], [3.060903, 2.718165, 45.620746], [0.043613, -0.027089, 24.289974], [0.0, 0.0, 32.050617], [-0.00218, -0.006494, 39.814327], [2.765219, 2.740174, 24.295782], [2.762, 2.762, 32.050617], [2.765479, 2.755866, 39.815341], [2.770273, 2.784022, 0.005269], [-0.00538, 0.004141, 28.165707], [0.0, 0.0, 35.934692], [0.018082, -0.015923, 43.690254], [2.773669, 2.771001, 28.166379], [2.762, 2.762, 35.934692], [2.746141, 2.746314, 43.700035], [2.777756, 5.442378, 26.183542], [2.792411, 5.404429, 33.992655], [2.791668, 5.38395, 41.762007], [5.512292, 2.668397, 26.222535], [5.493589, 2.642429, 33.992655], [5.496978, 2.622155, 41.762761], [2.769728, 0.005508, 22.378723], [2.731476, 0.12944, 30.102067], [2.731589, 0.119571, 37.87673], [2.765275, 0.069349, 45.656826], [0.032535, 2.889997, 30.104748], [0.030411, 2.881571, 37.87673], [-0.005792, 2.826839, 45.657828]]}}, "run_times": ["r²SCAN relaxation of a strained layer in the DFT code, 4 runs (20 atoms): 35 to 95 s each on 16 vCPUs (AMD EPYC, Intel Xeon).", "r²SCAN bands and permittivity of a strained layer in the DFT code, 2 runs (20 atoms): 29 to 72 s each on 16 vCPUs (AMD EPYC).", "r²SCAN, HSE06, dielectric-dependent hybrid and spin–orbit levels of a strained layer in the DFT code, 2 runs (20 atoms): 61 to 107 s each on 16 vCPUs (AMD EPYC).", "r²SCAN relaxation of the superlattice (120 atoms): 205 s on 16 vCPUs (AMD EPYC)."]}